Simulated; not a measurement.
{"formula": "Hf4InC2S", "space_group": "P-6m2", "property": "optical response and colour of a metal", "method": {"name": "r²SCAN", "program": "dft", "known_error": "In our tests on 21 metals, its reflectance near 633 nm missed the measured one by 4 percentage points in the median, but by 19 to 28 in copper, TiN and AuAl₂, and in an earlier test by 38 in VN."}, "notes": ["The spectrum is that of independent particles, without local fields or spin–orbit coupling. The free electrons' damping isn't calculated, but taken as 0.1 eV. The transitions between bands are smeared by 0.1 eV, and their lifetimes, which would smooth peaks and dips, are left out.", "A reflectance is a flat surface's at normal incidence, and the colour is that of its mirror reflection in daylight. They and ε are means over polarisations. The film is free-standing and has that mean ε, and the sunlight is AM1.5G. The sphere is far smaller than the wavelength, and a value for a range is a mean over photon energy.", "The lowest plasmon is taken as the first energy at which ε₁ rises through zero with an ε₂ under 2, or under 5 if that zero is sharp. The strongest peak of energy loss can lie far higher. Over 8 eV ε₁ often grazes zero, so the plasmon can be many eV wide, and another zero could have counted. Its energy hasn't been tested against measurement."], "structure": {"cell": {"a": 3.346, "c": 13.388}, "sites": [["Hf", "2g", 0, 0, 0.3643], ["Hf", "2h", "1/3", "2/3", 0.1838], ["In", "1a", 0, 0, 0], ["C", "2i", "2/3", "1/3", 0.274], ["S", "1d", "1/3", "2/3", 0.5]], "relaxed_in": "r²SCAN", "starting_structure": "a calculated one from the Open Quantum Materials Database"}, "values": {"unscreened_plasma_energy_of_free_electrons_eV": 3.19, "least_unscreened_plasma_energy_over_polarisations_eV": 1.92, "polarisation_of_plasmon_and_onset": "across c", "lowest_plasmon_eV": 20.02, "interband_onset_eV": null, "reflectance_percent": {"450 nm": 43, "550 nm": 47, "633 nm": 49, "650 nm": 49}, "permittivity_at_633_nm": {"ε1": 3.4, "ε2": 16}, "interband_ε2": {"0.5 eV": 42, "0.75 eV": 35, "1 eV": 32, "1.25 eV": 28, "1.5 eV": 21, "2 eV": 16, "3 eV": 11, "5 eV": 8.8}, "colour_CIELAB": {"L*": 74, "a*": 1, "b*": 5, "C*": 5}, "sunlight_absorbed_by_an_opaque_piece_percent": 48, "daylight_through_a_10_nm_film_percent": 30, "width_of_hyperbolic_range_eV": 0.0, "absorption_of_a_small_sphere_in_water_um2_per_um3": {"400 to 700 nm": 17, "700 to 1350 nm": 5.4}, "mean_interband_ε2_from_800_to_2500_nm": 32}, "ground_state": {"method": "r²SCAN", "program": "dft", "energy_above_hull_meV_per_atom": 0, "magnetic_order": "none"}, "notes_on_the_results": {"notes": ["The free electrons' plasma energy is 3.19 eV (3.7 across c and 1.9 along c). The plasmon is given for light polarised across c, where the crystal conducts best. That polarisation's ε₁ first rises through zero at 0.77 eV, but with an ε₂ of 40 that is too damped to count as a plasmon. The lowest zero that is sharp, or has little loss, is the plasmon at 20.02 eV.", "Up to 8 eV, the mean ε₂ of the transitions between bands has local peaks of 42 at 0.6 eV and 9.2 at 6.9 eV. For light polarised across c, the ε₂ of the transitions between bands is already over 1 at 0.3 eV, the lowest energy that is looked at, so no onset is given. A clear window, in which it stays under 1 just above the plasmon, is looked for only where the plasmon lies under 5 eV.", "At 633 nm, by axis, ε is −1.1 + 16i across c and 12 + 17i along c. Depending on the polarisation, it reflects 51% across c and 46% along c, a contrast of 5 points.", "The absorption of a small sphere of it in water has no strong, clear peak between 0.5 and 5 eV, but rises to 44 μm² per μm³ by 5 eV. The sphere's plasmon needs ε₁ near −3.5 and a small ε₂.", "From 1.16 eV to 2.23 eV, ε₁ is negative for one polarisation and positive for another, and that is the widest of several such stretches. But to count as hyperbolic it has to be larger in size than ε₂ in both, and no such range is 0.05 eV wide. Within that stretch it comes nearest at 1.56 eV, where ε is −7.6 + 22i across c and 11 + 13i along c."]}, "run_times": {"this_property": ["r²SCAN single point with independent-particle optics (8 atoms, 676 k-points, 60 empty bands, k·p interpolation between the k-points): 92 min on 4 vCPUs (AMD EPYC)."]}}